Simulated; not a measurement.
{"formula": "Cd2P6O17", "space_group": "P2_1/c", "property": "point defect", "of": {"defect": "C on O's site", "site": ["O", "2a", 0, 0, 0]}, "method": {"name": "HSE06 supercell at one k-point, with the atoms held where r²SCAN left them after a search in PBEsol, and corrected for its size", "program": "VASP 6.6.1, with our DFT code for the band gap and the permittivities, and pydefect 0.10.1 for the correction"}, "notes": ["Each charge's spin was chosen at a k-point that splits degenerate levels, and in PBEsol unless another came close there, so a higher one may be the true one. Only the nearest neighbours are listed, so longer bonds may be left out.", "The remaining notes are on the crystal's structure and ground state.", "The gap in r²SCAN is typically 20 to 30% too narrow, by our tests."], "caution": "Some of these results are doubtful; see the notes after them.", "values": {"host_band_gap_eV": 6.45, "stable_charges": [2, 1, 0, -1, -2], "transition_levels": [{"charges": "+2/+1", "above_valence_band_eV": 1.35, "below_conduction_band_eV": 5.09}, {"charges": "+1/0", "above_valence_band_eV": 2.08, "below_conduction_band_eV": 4.36}, {"charges": "0/-1", "above_valence_band_eV": 3.55, "below_conduction_band_eV": 2.9}, {"charges": "-1/-2", "above_valence_band_eV": 4.94, "below_conduction_band_eV": 1.51}]}, "structure": {"cell": {"a": 5.518, "b": 18.145, "c": 7.64, "beta": 111.66}, "sites": [["Cd", "4e", 0.4042, 0.0722, 0.6421], ["P", "4e", 0.0064, 0.0299, 0.1948], ["P", "4e", 0.2123, 0.6773, 0.0269], ["P", "4e", 0.2354, 0.6689, 0.4216], ["O", "2a", 0, 0, 0], ["O", "4e", 0.0115, 0.1178, 0.1578], ["O", "4e", 0.0136, 0.1275, 0.5345], ["O", "4e", 0.1019, 0.7402, 0.4605], ["O", "4e", 0.2392, 0.5117, 0.279], ["O", "4e", 0.2654, 0.0113, 0.3423], ["O", "4e", 0.3228, 0.6875, 0.2538], ["O", "4e", 0.442, 0.6651, 0.9751], ["O", "4e", 0.4503, 0.6396, 0.5841]], "relaxed_in": "r²SCAN", "starting_structure": "a measured one from the Crystallography Open Database"}, "ground_state": {"method": "r²SCAN", "program": "our DFT code", "energy_above_hull_meV_per_atom": 2, "magnetic_order": "none"}, "notes_on_the_results": {"notes": ["By its imaginary polar vibration the perfect crystal would distort at 0 K, and these numbers are for the undistorted form.", "Charges from +2 to −2 were calculated, in a supercell of 150 atoms whose images lie 10.9 Å apart. There, at one mean-value k-point, away from Γ, VASP relaxed 18 defect structures with PBEsol, and then, with r²SCAN, the best at each charge that the defect held. A relaxation stops, often at its first step in the second functional, once it is predicted to gain under 4 meV more in the first or 8 meV in the second, and that gain is counted. One that runs out of steps may have up to 50 meV left. The size correction (after Kumagai and Oba) uses a static permittivity taken as 4.6 to 8.6 by axis. In our DFT code's perturbation theory with r²SCAN a polar vibration is imaginary, at 31i cm⁻¹, so the crystal has no static permittivity of its own, and that vibration is taken as real and very soft. Of three sites it is on the one that is lowest at a charge of −2, by 1.26 and 2.13 eV in PBEsol. Its other charges were started only there, and on another site its levels may differ. Of the nine sites that O has, only three were calculated.", "VASP then ran HSE06 on five of the defect's structures and on the perfect cell, with the atoms held. Those are the states that were stable in r²SCAN or might become so, and the hybrid hasn't tested any other charge. The valence-band top is the perfect cell's highest level, moved by r²SCAN's step from its k-point to the true top, and the gap of 6.4 eV is HSE06's by our DFT code.", "As the Fermi level rises through the gap, the defect's charge goes from +2 to +1, then 0, then −1, then −2. (+2/+1) lies 1.35 eV above the valence-band top and 5.09 eV below the conduction-band bottom. (+1/0) lies 2.08 eV above the valence-band top and 4.36 eV below the conduction-band bottom. (0/−1) lies 3.55 eV above the valence-band top and 2.90 eV below the conduction-band bottom. (−1/−2) lies 4.94 eV above the valence-band top and 1.51 eV below the conduction-band bottom.", "Counting from the valence-band top, the study from r²SCAN's energies, in the same gap, has (+2/+1) at 1.36 eV; (+1/0) at 1.93 eV; (0/−1) at 3.57 eV; (−1/−2) at 4.96 eV.", "At a charge of −2, it has 2 P at 1.65 Å and 1 Cd at 2.30 Å, where O had 2 P at 1.57 Å, and lies 0.7 Å off the site. At a charge of −1, with one unpaired electron and 72% of the atoms' spin on one C, it has 2 P at 1.71 Å and 1 Cd at 2.40 Å, where O had 2 P at 1.57 Å, and lies 0.7 Å off the site. At a charge of 0, with two unpaired electrons and 72% of the atoms' spin on one C, it has 2 P at 1.71 Å, where O had 2 P at 1.57 Å. At a charge of +1, with one unpaired electron and 66% of the atoms' spin on one C, it has 1 O at 1.39 Å, where O had 2 P at 1.57 Å (of which 2 P are now 1.80 to 1.83 Å away), and lies 0.5 Å off the site, and 2 O atoms have moved 1.2 to 1.3 Å off their sites. At a charge of +2, it has 1 O at 1.28 Å, where O had 2 P at 1.57 Å (of which 2 P are now 1.87 to 1.91 Å away), and lies 0.5 Å off the site, and one P atom has moved 1.3 Å off its site.", "HSE06 often makes so wide a gap too narrow, by a few tenths of an eV or, in the widest, by over 2 eV, so levels may lie further from one edge or both than is given, and one just inside the true gap may be missed."], "on_the_method": {"known_error": "Only two deep acceptors' levels were checked, which were 0.06 and 0.13 eV deeper than measured."}}, "run_times": {"this_property": ["Our DFT code, r²SCAN single point (50 atoms, 16 k-points): 8 s on 16 vCPUs (AMD EPYC).", "Our DFT code, HSE06 single point with band energies (50 atoms, 10 k-points, bands at 3 k-points): 4.5 min on 32 vCPUs (Intel Xeon).", "Our DFT code, r²SCAN single point with band energies (50 atoms, 24 k-points, bands at 4 k-points): 15 s on 16 vCPUs (AMD EPYC).", "Our DFT code, r²SCAN DFPT Γ-point phonons, permittivity and Born charges with their ground state (50 atoms, 16 k-points, further k-points of its own for the field's response): 6.1 min on 16 vCPUs (Intel Xeon).", "pydefect, finite-size charge corrections, 21 runs: 2 to 5 s each on 4 vCPUs (AMD EPYC), summing to 57 s.", "Its runs, timed or not, include those on the perfect crystal, and the semilocal search for the defect's structures."]}}